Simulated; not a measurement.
{"formula": "Rb3InNp2S6", "space_group": "C2/m", "property": "magnetic ground state among collinear orders", "method": {"name": "r²SCAN+rVV10", "program": "dft", "known_error": "On compounds of Ce, Yb and the actinides in our tests, it told rightly whether a magnet has a net moment or is an antiferromagnet in 29 of 41, and gave moments to 30 of 43 that have no magnetic order."}, "notes": ["The moments are spins alone, and a site's is that within a sphere whose radius is about 0.4 of its atom's shortest bond.", "The values with spin–orbit coupling rest on a further run, with no atom moved and the spins started along c. All the others leave it out. A small change in an actinide's spin doesn't show that the coupling matters little.", "A partly filled 5f shell has several states in r²SCAN, and a calculation can end in one that is up to 0.1 eV per atom above the lowest, with another gap and another ranking of the magnetic orders.", "The moments on neptunium are the spins alone, without the orbital moment, which opposes the spin and is usually as large or larger. The real moments on neptunium, and their order, may be quite different, or they may vanish.", "r²SCAN puts the filled 5f levels of neptunium too high and the empty ones too low, so the real gap may be much wider than r²SCAN's.", "The ground state's two gaps alone don't show whether spin–orbit coupling has inverted the bands.", "With spin–orbit coupling a gap in r²SCAN+rVV10 is usually too narrow, unless the bands are inverted, so it needn't be nearer the real one than the gap without."], "caution": "Some of these results are doubtful; see the notes after them.", "values": {"magnetic_order": "ferromagnetic", "kind_of_order_is_decided_in_this_method": false, "net_moment_μB_per_formula_unit": 8.0, "magnetisation_T": 0.28, "site_moments_μB": {"In": 0.04, "Np": 3.64}, "with_spin_orbit": {"sizes_of_spin_moments_μB": {"Np": 3.49}, "net_spin_moment_μB_per_formula_unit": 7.75}, "without_it_on_the_same_k_points": {"sizes_of_spin_moments_μB": {"Np": 3.64}, "net_spin_moment_μB_per_formula_unit": 8.0}, "list_of_orders": null}, "structure": {"cell": {"a": 7.114, "b": 12.322, "c": 7.938, "beta": 107.42}, "sites": [["Rb", "2a", 0, 0, 0], ["Rb", "4g", 0, 0.3319, 0], ["In", "2d", 0, 0.5, 0.5], ["Np", "4h", 0, 0.1665, 0.5], ["S", "4i", 0.2442, 0, 0.6938], ["S", "8j", 0.2755, 0.1601, 0.3071]], "relaxed_in": "r²SCAN+rVV10", "starting_structure": "a calculated one from the Alexandria database"}, "ground_state": {"method": "r²SCAN+rVV10", "program": "dft", "energy_above_hull_meV_per_atom": 50}, "notes_on_the_results": {"notes": ["The magnetic order is undecided, since the lowest states are too close to rank with confidence. One of them has opposed spins and no net moment, and the values are for another.", "This is the lowest state found from 13 collinear starts. With the full k-points, and relaxed only where that promised a gain, the best other state lies within 0.1 meV per Np of it. In the rougher runs, an opposed order has a gap in r²SCAN+rVV10 that is 0.07 eV wider than parallel spins'.", "The runs that ranked the magnetic orders may have filled the f orbitals differently, so the energies of the first, rougher runs aren't listed.", "A run with spin–orbit coupling can settle in several states, so it was started both afresh and from the saved density of a run without the coupling. The start from the density gives the values with the coupling, since it ended 145 meV per Np atom below the fresh start, which had no gap, or one under 0.05 eV. These starts can't rule out a still lower state. Each run that read the density was on the DFT code, and its time includes a repeat of the run that saved it."]}}